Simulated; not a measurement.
{"property": "local vibrational modes of a defect", "host": "germanium", "formula": "Ge", "defect": "Ga on a site of Ge paired with Si on a site of Ge", "symbol": "Ga_Ge–Si_Ge", "charge": "-1", "space_group_of_the_host": "Fd-3m", "series": ["Local modes of Si on a site of Ge paired with another defect, in germanium", "Local modes of Ga_Ge–Si_Ge in germanium, by charge", "Local modes of Ga_Ge–Si_Ge(-1) across hosts"], "method": "Every value is calculated by DFT, and not measured, in the plane-wave PAW program VASP 6.6.1, and is in the meta-GGA r²SCAN unless it's under another method's name. The cell has 64 sites, on the measured lattice (at 298 K, doi:10.1107/S0021889875010965), with a shifted 2×2×2 k-mesh, a cutoff of 500 eV and the PAW files Ga_d_GW, Ge_d and Si. Its charge has a uniform background, and its forces no correction for that. Each run began with a rough one in PBEsol, from neutral atoms, whose mismatch in charge can set off a BRMIX warning there. The form and spin that it starts from were the lowest at this charge in HSE06, in a search of many sites, shapes and spins in our DFT code, on an earlier build, in which this charge is stable for some Fermi levels. That leaves out states whose carrier spreads into the host's bands. Such a search misses a lower form in about 4% of cases. r²SCAN relaxed that start, and moved the light atom (Si#1) by ±0.02 Å along three axes. The other force constants began as the perfect supercell's in r²SCAN, with guessed springs for new bonds. Those that a local mode needs were then calculated, by further moves along it, until at least 95% of it lay along calculated moves. That analysis is by our own code. To compare methods, r²SCAN, the screened hybrid HSE06 and the GGAs PBEsol and RPBE were each set to relax the defect in a cell of 64 sites with one k-point, and to move it there along the highest of those modes, up to three (only the highest of a degenerate set), allowing for a small change in their shape. All keep that one lattice. Each method's own would change its values. There is no dispersion term, spin–orbit coupling, temperature or zero-point expansion of the lattice.", "lab_check": "For modes of heavier atoms, r²SCAN passed a check against 45 measured lines in semiconductors, with none in an oxide. It found no mode for one. Its harmonic values of the rest were 2.0% off on average and 9% at worst, and its changes between defects in one host were 8% off, with the right sign in 269 of the 270 that were over 3%. HSE06 was about 2% off, and PBEsol and RPBE 3 to 4% too low. Over both H and heavier atoms, 45 isotope shifts were 4.6% off. Most of the measured lines were read in abstracts, reviews and tables, and no mode in a gap of the host's bands was among them.", "known_error": "No larger cell was tried in this host. In silicon, a cell of this size with this k-mesh mostly gave wavenumbers up to 3% lower than one of 216 sites, and another structure for H beside Pt or Ag. Harder PAW files at 950 eV changed 115 defects' modes by 0.5% on average and 7% at most. Moving every atom changed three defects' by at most 0.2%. A mode near a band's edge can count as local in one cell and not in another, and one can be missed if it's weakly localised, above all in a gap, or if it lies mostly on a displaced neighbour. Under 1,000 cm⁻¹ HSE06's values, which come from its forces, are now and then rough. ", "definitions": "A local mode here lies outside the perfect crystal's phonon bands (over 1% above their top, or in a gap and 2.5% clear of them), and has at least 30% of its kinetic energy on the light atoms and their neighbours. The defect's other atoms may have modes of their own, which are given apart, and only where they were calculated and lie over 2% above the bands. The point group is that of the atoms within about 3 Å of the defect, to 0.05 Å. Modes that it makes degenerate are given as one, at their mean, since the cell's shape and its k-points can split them, and can lower the point group too. Wavenumbers are harmonic unless they're called anharmonic, and are for each element's commonest isotope. Whether a mode shows in infrared absorption or Raman scattering isn't calculated. A light atom's force constants and own wavenumbers are with every other atom held, along its three principal axes, and aren't lines of a spectrum. Its quartiles are those of the wavenumbers among which its kinetic energy along that axis is shared once all atoms move. Inside the host's bands these are rough, since they rest mostly on the perfect crystal's force constants, and are no sharp lines. A small v is a vacancy.", "structure_in_r²SCAN": {"shape": "One Ga lies on a 4-fold site of Ge, with 1 Si at 2.39 Å and 3 Ge at 2.43 Å. One Si lies on a 4-fold site of Ge, with 1 Ga at 2.39 Å and 3 Ge at 2.40 Å. Those two atoms are 2.39 Å apart.", "point_group": "C3v", "atoms_Å": {"Si#1": "0.000 0.000 0.000", "Ga#2": "1.381 -1.377 1.376", "Ge#3": "1.371 1.395 -1.395", "Ge#4": "-1.393 1.396 1.370", "Ge#5": "-1.394 -1.370 -1.396"}, "largest_force_left_eV/Å": 0.008}, "electrons_in_r²SCAN": {"net_spin_μB": 0, "least_gap_within_one_spin_at_the_k_point_eV": 0.9, "energies_of_other_net_spins_above_it_unrelaxed_with_64_sites_and_one_k_point_eV": {"2 μB": 0.81}}, "top_of_the_host's_phonon_bands_in_r²SCAN": "297 cm⁻¹, from the force constants of a perfect cell of 216 sites.", "local_modes": [{"r²SCAN_wavenumber_cm⁻¹": 389, "degeneracy": 1, "lies": "31% above the host's phonon bands", "motion": "It mainly stretches Ga#2–Si#1.", "shares_of_its_kinetic_energy": {"Si#1": 0.8, "Ga#2": 0.14}, "moves_for_a_longest_of_1": {"Si#1": "-0.60 0.56 -0.57", "Ga#2": "0.15 -0.15 0.15", "Ge#3": "-0.01 -0.06 0.06", "Ge#4": "0.07 -0.07 -0.02", "Ge#5": "0.07 0.02 0.07"}, "changes_of_bonds_with_those_moves": {"Si#1–Ga#2": 1.26, "Si#1–Ge#5": -0.45, "Si#1–Ge#4": -0.44, "Si#1–Ge#3": -0.39}, "direction_of_Si#1's_move": "2° from a ⟨111⟩ direction", "isotopes_in_r²SCAN": [{"change": "³⁰Si in place of ²⁸Si at Si#1", "wavenumber_cm⁻¹": 379, "shift_cm⁻¹": -10.4}], "by_method_with_64_sites_and_one_k_point_cm⁻¹": {"r²SCAN": 393, "HSE06": 398, "PBEsol": 385, "RPBE": 395}, "methods'_range_as_%_of_their_mean": 3.2}, {"r²SCAN_wavenumber_cm⁻¹": 380, "degeneracy": 2, "split_in_this_cell_into_cm⁻¹": [380, 380], "lies": "28% above the host's phonon bands", "shares_of_its_kinetic_energy": {"Si#1": 0.79, "Ge#3": 0.07, "Ge#4": 0.07, "Ge#5": 0.07}, "isotopes_in_r²SCAN": [{"change": "³⁰Si in place of ²⁸Si at Si#1", "wavenumber_cm⁻¹": 370, "shift_cm⁻¹": -10.0}], "by_method_with_64_sites_and_one_k_point_cm⁻¹": {"r²SCAN": 385, "HSE06": 393, "PBEsol": 377, "RPBE": 388}, "methods'_range_as_%_of_their_mean": 4.1}], "light_atoms_in_r²SCAN": [{"atom": "Si#1", "neighbours_Å": {"Ga#2": 2.387, "Ge#5": 2.402, "Ge#4": 2.402, "Ge#3": 2.402}, "principal_axes": [{"axis": "-0.61 0.56 -0.56", "force_constant_eV/Å²": 12.9, "own_wavenumber_cm⁻¹": 354, "quartiles_cm⁻¹": [390, 390, 390]}, {"axis": "-0.01 0.70 0.71", "force_constant_eV/Å²": 12.2, "own_wavenumber_cm⁻¹": 344, "quartiles_cm⁻¹": [380, 380, 380]}, {"axis": "0.79 0.43 -0.42", "force_constant_eV/Å²": 12.2, "own_wavenumber_cm⁻¹": 344, "quartiles_cm⁻¹": [380, 380, 380]}]}], "bonds_by_method_with_64_sites_and_one_k_point_Å": {"Si#1–Ga#2": {"r²SCAN": 2.386, "HSE06": 2.39, "PBEsol": 2.382, "RPBE": 2.379}}, "host_crystal": {"primitive_cell_Å": ["0.0000 2.8289 -2.8289", "-2.8285 -2.8288 0.0000", "0.0000 2.8289 2.8289"], "supercell_matrices": {"64 sites": [[2, 4, 2], [2, 0, 2], [2, 0, -2]]}}, "run_times": ["r²SCAN relaxation, force constants and local modes, in VASP, in the small cell, on a 2×2×2 k-mesh (64 atoms): 4,540 s on 32 vCPUs (Intel Xeon).", "r²SCAN relaxation and displacements, in VASP, in the small cell (64 atoms): 1,121 s on 16 vCPUs (AMD EPYC).", "HSE06 relaxation and displacements, in VASP, in the small cell (64 atoms): 2,362 s on 32 vCPUs (Intel Xeon).", "PBEsol relaxation and displacements, in VASP, in the small cell (64 atoms): 441 s on 16 vCPUs (Intel Xeon).", "RPBE relaxation and displacements, in VASP, in the small cell (64 atoms): 520 s on 16 vCPUs (AMD EPYC).", "r²SCAN single point at another spin, in VASP, in the small cell (64 atoms): 171 s on 32 vCPUs (Intel Xeon)."]}